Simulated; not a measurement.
{"formula": "C17H13BrClNO", "space_group": "P-1", "property": "relaxed structure and formation energy", "method": {"name": "r²SCAN+rVV10", "program": "dft", "known_error": "On molecular and organic crystals with hydrogen in our tests, none with a Hubbard U, it put 14 formation energies 0.1 eV per atom below their measured enthalpies, and made volumes 5% too small, on average. Its competing phases and elements may have used any of our builds. Put on one zero, their energies agreed within 0.13 meV per atom in nine of ten, but about one magnetic run in fifty ended in another state."}, "notes": ["The hull is built from a list of measured and predicted phases of these elements, in the same method. Most of those were relaxed by a learned potential and then loosely by DFT, which in a few left the potential's cell as it was.", "The formation energy leaves out zero-point energy, which matters with so much hydrogen, and in our tests those of compounds rich in N–H bonds lay 0.06 to 0.19 eV per atom below their measured enthalpies.", "The cohesive energy is relative to free atoms, and not to free molecules.", "An organic compound can lie far above the hull and still keep, since its bonds change only over high barriers.", "The groups are judged by their atoms' distances, and leave out bonds to metals.", "A label such as C1 counts that element's sites, in the structure's order.", "The formation energy is relative to graphite, H₂ molecules, O₂ molecules, N₂ molecules, solid Br₂ and Cl₂ molecules.", "Our list of phases has no other structure of this formula, so none was compared.", "In a crystal of molecules, the gap in r²SCAN+rVV10 was typically 35 to 45% narrower than by G₀W₀ in our tests."], "structure": {"cell": {"a": 4.718, "b": 10.707, "c": 14.693, "alpha": 110.24, "beta": 97.51, "gamma": 94.37}, "sites": [["C", "2i", 0.0235, 0.1819, 0.0103], ["C", "2i", 0.0385, 0.4492, 0.1289], ["C", "2i", 0.0697, 0.2259, 0.4517], ["C", "2i", 0.0705, 0.3924, 0.3763], ["C", "2i", 0.1223, 0.6497, 0.8508], ["C", "2i", 0.1261, 0.7838, 0.9111], ["C", "2i", 0.1776, 0.6746, 0.6905], ["C", "2i", 0.1808, 0.2831, 0.9916], ["C", "2i", 0.1849, 0.8454, 0.6135], ["C", "2i", 0.1912, 0.4163, 0.0508], ["C", "2i", 0.1957, 0.3418, 0.4467], ["C", "2i", 0.2937, 0.6166, 0.7667], ["C", "2i", 0.3103, 0.7959, 0.6865], ["C", "2i", 0.3145, 0.9651, 0.6079], ["C", "2i", 0.3111, 0.0127, 0.2562], ["C", "2i", 0.4356, 0.1286, 0.2493], ["C", "2i", 0.4405, 0.9667, 0.328], ["H", "2i", 0.0149, 0.0782, 0.9628], ["H", "2i", 0.0486, 0.5543, 0.1738], ["H", "2i", 0.0447, 0.5461, 0.3422], ["H", "2i", 0.1656, 0.1872, 0.506], ["H", "2i", 0.1131, 0.958, 0.2083], ["H", "2i", 0.2498, 0.8626, 0.8966], ["H", "2i", 0.218, 1.0011, 0.5522], ["H", "2i", 0.3125, 0.495, 0.036], ["H", "2i", 0.3435, 0.427, 0.7682], ["H", "2i", 0.33, 0.163, 0.1941], ["H", "2i", 0.3929, 0.3962, 0.4956], ["H", "2i", 0.4272, 0.4534, 0.6714], ["H", "2i", 0.5169, 0.662, 0.7982], ["O", "2i", 0.2013, 0.5094, 0.3761], ["N", "2i", 0.2815, 0.4701, 0.7184], ["Br", "2i", 0.2653, 0.8053, 0.3361], ["Cl", "2i", 0.3613, 0.2415, 0.8914]], "relaxed_in": "r²SCAN+rVV10", "before_relaxation": {"source": "a measured one from the Crystallography Open Database", "space_group": "P-1", "cell": {"a": 4.803, "b": 10.785, "c": 14.836, "alpha": 109.88, "beta": 97.31, "gamma": 94.68}, "sites": [["C", "2i", 0.0228, 0.1842, 0.0123], ["C", "2i", 0.0441, 0.448, 0.1297], ["C", "2i", 0.0704, 0.2243, 0.4498], ["C", "2i", 0.074, 0.3898, 0.3759], ["C", "2i", 0.1154, 0.6491, 0.8499], ["C", "2i", 0.1219, 0.7813, 0.9097], ["C", "2i", 0.1691, 0.6751, 0.6905], ["C", "2i", 0.1785, 0.2844, 0.9935], ["C", "2i", 0.1816, 0.8463, 0.6147], ["C", "2i", 0.1916, 0.4154, 0.0518], ["C", "2i", 0.1952, 0.3389, 0.4448], ["C", "2i", 0.2826, 0.617, 0.7661], ["C", "2i", 0.3027, 0.7966, 0.6867], ["C", "2i", 0.3108, 0.9659, 0.6094], ["C", "2i", 0.3238, 0.0143, 0.2573], ["C", "2i", 0.4448, 0.1284, 0.2503], ["C", "2i", 0.4495, 0.9676, 0.3281], ["H", "2i", 0.0159, 0.0937, 0.9724], ["H", "2i", 0.053, 0.5387, 0.1698], ["H", "2i", 0.07, 0.537, 0.345], ["H", "2i", 0.1529, 0.1907, 0.4969], ["H", "2i", 0.1553, 0.9664, 0.2145], ["H", "2i", 0.2285, 0.8495, 0.8965], ["H", "2i", 0.2297, 0.9994, 0.562], ["H", "2i", 0.3005, 0.4832, 0.0389], ["H", "2i", 0.322, 0.433, 0.76], ["H", "2i", 0.3587, 0.1591, 0.202], ["H", "2i", 0.3644, 0.3847, 0.4881], ["H", "2i", 0.387, 0.454, 0.679], ["H", "2i", 0.4849, 0.6564, 0.7924], ["O", "2i", 0.2084, 0.5076, 0.3757], ["N", "2i", 0.2704, 0.4712, 0.7181], ["Br", "2i", 0.2746, 0.8073, 0.3359], ["Cl", "2i", 0.3539, 0.2426, 0.8936]]}}, "values": {"formation_energy_eV_per_atom": -0.078, "energy_above_hull_meV_per_atom": 227, "cohesive_energy_eV_per_atom": 5.13, "band_gap_eV": 2.82, "gap_is_direct": false, "least_direct_gap_eV": 2.96, "density_g_per_cm3": 1.76, "volume_Å3_per_atom": 10.07, "magnetic_order": "none", "covalent_groups_of_non_metals_per_formula_unit": {"C17H13BrClNO": 1}, "dimensions_of_bonding": 0, "is_polar": false, "nearest_neighbours_Å": {"H–N": 1.02, "H–O": 1.02, "C–H": 1.08, "C–O": 1.35, "C–C": 1.36, "C–Cl": 1.74, "C–Br": 1.91}, "neighbours": {"C1, C2, C3, C6, C10, C11, C14, C15 and C16": "1 H at 1.08 to 1.09 Å and 2 C at 1.36 to 1.42 Å (C–C–C 119 to 122°)", "C4": "1 O at 1.35 Å and 2 C at 1.39 and 1.41 Å", "C5, C7 and C13": "3 C at 1.39 to 1.52 Å", "C8": "2 C at 1.38 and 1.39 Å (121° apart) and 1 Cl at 1.74 Å", "C9": "3 C (2 at 1.41 and 1 at 1.43 Å)", "C12": "1 H at 1.09 Å, 1 N at 1.47 Å and 2 C at 1.52 Å", "C17": "2 C at 1.37 and 1.40 Å (122° apart) and 1 Br at 1.91 Å", "H1, H2, H4, H5, H6, H7, H8, H10, H11 and H13": "1 C at 1.08 to 1.09 Å", "H3": "1 O at 1.02 Å, facing 1 N at 1.64 Å (O–H···N 151°)", "H9": "1 N at 1.02 Å, facing 1 Cl at 3.12 Å (N–H···Cl 163°, beyond van der Waals contact)", "H12": "1 N at 1.02 Å, facing 1 O at 2.03 Å (N–H···O 156°)", "O": "1 H at 1.02 Å and 1 C at 1.35 Å", "N": "2 H at 1.02 Å (107° apart) and 1 C at 1.47 Å", "Br": "1 C at 1.91 Å", "Cl": "1 C at 1.74 Å"}, "lowest_mixture_of_other_formulas": [{"formula": "C", "share_of_atoms": 0.456}, {"formula": "CH4", "space_group": "I-43m", "share_of_atoms": 0.221, "formation_energy_eV_per_atom": -0.258, "structure_is_from": "the Materials Project"}, {"formula": "NH4Br", "space_group": "P-43m", "share_of_atoms": 0.176, "formation_energy_eV_per_atom": -0.6, "structure_is_from": "the Materials Project"}, {"formula": "(H3O)Cl", "space_group": "R3m", "share_of_atoms": 0.147, "formation_energy_eV_per_atom": -0.969, "structure_is_from": "the Materials Project"}], "energy_above_that_mixture_meV_per_atom": 227}, "measured": ["Measured at 73 K: a = 4.803 Å, b = 10.785 Å, c = 14.836 Å, α = 109.88°, β = 97.31° and γ = 94.68° (Praveen et al., Acta Crystallographica E, 2012; COD 2233372). The relaxed volume is 3.6% smaller. In the measured cell, the relaxed fractional coordinates put every atom but H within 0.07 Å of its measured place, and every H within 0.24 Å. A measured place of H is often rough, above all where it was found with X-rays, which hardly see H and put it too near the atom that it is bonded to."], "notes_on_the_results": {"notes": ["DFT reaches this structure both by itself and after a learned potential has taken the relaxation's first steps. No distortion of lower symmetry was looked for, except any that an order of spins or orbitals brings, so the crystal may be unstable against one.", "The strongest bonds, judged by their lengths, form separate C₁₇H₁₃ONBrCl groups, and the shortest contact between those is H–O at 2.03 Å. Between atoms other than H it is O–N at 2.99 Å.", "No moments survive from a start with parallel spins.", "The band gap is indirect, from the zone-boundary point k = (−0.5, 0.5, 0.5) to a point near k = (0.03, 0.23, −0.46). The least direct gap lies at the zone-boundary point k = (0.5, −0.5, 0). Here k is in the reciprocal axes of the conventional cell."]}, "run_times": {"relaxation_and_ground_state": ["The learned potential PET-MAD, first guess at the structure, which DFT may not use (68 atoms): 44 s on 4 vCPUs (AMD EPYC).", "r²SCAN+rVV10 single point, 2 runs (68 atoms, 16 k-points, spin-polarised): 19 to 20 s each on 16 vCPUs (AMD EPYC).", "r²SCAN+rVV10 relaxation, 3 runs (68 atoms): from 23 s (12 k-points, 10 steps) to 44 s (16 k-points, 13 steps) on 16 vCPUs (AMD EPYC), summing to 1.7 min.", "r²SCAN+rVV10 single point with band energies, 2 runs (68 atoms, 16 k-points): 21 s (bands at 37 k-points) and 24 s (bands at 78 k-points) on 16 vCPUs (AMD EPYC).", "Together these used 52 vCPU-minutes."]}}